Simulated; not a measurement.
{"formula": "BiVO2(SeO3)2", "space_group": "P2_1/c", "property": "the band gap in LAK, TASK, mTASK or HLE17, semilocal stand-ins for a hybrid", "method": {"name": "a meta-GGA made for gaps, starting from the crystal as relaxed in r²SCAN", "program": "VASP 6.6.1", "settings": {"functional": "TASK"}, "run_in": "TASK", "in_general": "Each meta-GGA is self-consistent on the ground state's structure and magnetic order, without spin–orbit coupling. Against measured gaps, our mean signed errors for s–p semiconductors and for insulators over 4.5 eV were: TASK +0.1 and −0.5 eV, mTASK +0.4 and +0.5, LAK −0.2 and −2.4, HLE17 −0.3 and −1.7, and r²SCAN −0.6 and −2.5. All were low for oxides with empty d shells, and TASK averaged −0.7 in oxides and fluorides. VASP gives the levels, and our own scripts find the band edges. Any check in GPAW calls Libxc through a wrapper of our own for LAK and HLE17, and makes some of its PAW files afresh.", "caveats": ["With Tl, Pb or Bi, TASK's gaps lay 0.9 eV over the measured ones on average in our 15 tests, partly for want of spin–orbit coupling."]}, "notes": ["With Tl, Pb or Bi, TASK's gaps lay 0.9 eV over the measured ones on average in our 15 tests, partly for want of spin–orbit coupling."], "values": {"band_gap_in_TASK_in_eV": 2.78, "excess_of_the_least_direct_gap_over_the_band_gap_in_TASK_in_eV": 0.17}, "structure": {"cell": {"a": 6.836, "b": 7.13, "c": 27.323, "beta": 90.32}, "sites": [["Bi", "4e", 0.0726, 0.234, 0.2876], ["Bi", "4e", 0.3831, 0.7288, 0.3197], ["V", "4e", 0.3692, 0.0387, 0.5565], ["V", "4e", 0.394, 0.5216, 0.5583], ["Se", "4e", 0.0193, 0.2497, 0.4244], ["Se", "4e", 0.111, 0.2336, 0.1686], ["Se", "4e", 0.2096, 0.7488, 0.9565], ["Se", "4e", 0.4577, 0.7343, 0.1824], ["O", "4e", 0.0111, 0.5911, 0.8015], ["O", "4e", 0.0269, 0.564, 0.3033], ["O", "4e", 0.0424, 0.7373, 0.1352], ["O", "4e", 0.1065, 0.5617, 0.0522], ["O", "4e", 0.1122, 0.5586, 0.5561], ["O", "4e", 0.2006, 0.7443, 0.396], ["O", "4e", 0.3062, 0.2471, 0.0375], ["O", "4e", 0.3081, 0.2213, 0.2077], ["O", "4e", 0.3076, 0.7314, 0.2319], ["O", "4e", 0.3617, 0.5606, 0.4712], ["O", "4e", 0.3642, 0.558, 0.968], ["O", "4e", 0.3721, 0.0622, 0.3055], ["O", "4e", 0.373, 0.0947, 0.803], ["O", "4e", 0.4075, 0.0698, 0.6145], ["O", "4e", 0.4318, 0.0432, 0.1148], ["O", "4e", 0.4374, 0.7515, 0.5585]], "relaxed_in": "r²SCAN", "starting_structure": "a measured one from the Crystallography Open Database"}, "notes_on_the_results": {"notes": ["Band gap in TASK, by VASP, on the structure that r²SCAN gave: 2.78 eV, indirect, from a point near k = (0.5, 0.46, −0.11) to Γ. The least direct gap is 2.95 eV, at the zone-boundary point k = (0.5, 0, 0). Here k is in the reciprocal axes of the conventional cell.", "Band gap in r²SCAN itself, by our DFT code in the ground state: 2.53 eV, indirect, from a point near k = (0.5, 0.46, −0.1) to Γ."]}, "run_times": {"this_calculation": ["VASP, TASK ground state and band-edge search (96 atoms, 12 k-points): 4.8 h on 60 vCPUs (AMD EPYC)."]}}